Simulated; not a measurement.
{"material": "amorphous Ge₃₅Te₄₆Se₁₉", "nominal_atomic_percent": {"Ge": 35.0, "Se": 19.0, "Te": 46.0}, "how_its_cells_were_made": "A learned potential (a NEP) cooled 6 melts of about 100 atoms (starting temperature 1200 K) at 0.7 K/ps, under 0.3 GPa, and another, PET-MAD, annealed them. VASP, in r²SCAN+rVV10 without spin, then relaxed each glass's atoms and volume at 0 K. The melts were cooled under a load, which was chosen to bring six trial glasses near their measured densities. So fast a quench leaves more disorder than a real glass has, and the composition may really crystallise or unmix.", "cell": "Number 4 of 6. One cell's values scatter about the glass's.", "atoms_in_the_cell": {"Ge": 35, "Se": 19, "Te": 46}, "structure": {"method": "A learned potential's quench, last relaxed in r²SCAN+rVV10 by our DFT code.", "cubic_cell_side_angstrom": 14.596, "positions_angstrom": {"Ge": [[2.46, 10.36, 4.1], [2.47, 12.28, 0.82], [1.37, 9.65, 10.12], [8.94, 4.24, 11.25], [8.61, 12.97, 10.12], [5.92, 4.3, 2.96], [5.69, 1.62, 7.66], [8.65, 11.26, 14.2], [12.93, 5.59, 5.95], [9.91, 1.56, 11.67], [5.82, 12.71, 6.14], [1.48, 5.34, 6.19], [4.46, 2.5, 2.19], [0.3, 14.38, 13.76], [7.55, 9.65, 7.32], [9.48, 5.76, 7.26], [5.37, 10.14, 1.55], [10.71, 0.18, 1.22], [12.1, 11.82, 11.43], [10.66, 12.38, 0.57], [14.31, 12.78, 3.25], [4.51, 9.22, 9.6], [11.77, 5.14, 13.2], [11.91, 14.27, 8.84], [10.69, 7.37, 3.46], [4.16, 6.43, 0.25], [6.98, 0.94, 4.12], [13.83, 9.02, 4.25], [0.82, 13.98, 9.27], [6.11, 5.64, 8.9], [7.24, 14.58, 0.45], [12.39, 3.28, 8.75], [4.23, 3.45, 6.72], [8.3, 10.43, 10.65], [0.42, 11.36, 7.03]], "Se": [[7.58, 4.18, 7.76], [14.22, 5.7, 7.9], [10.25, 13.47, 12.01], [3.07, 11.08, 9.11], [14.46, 5.19, 4.25], [4.6, 1.0, 4.07], [4.64, 12.4, 1.8], [11.87, 7.76, 5.63], [9.07, 1.5, 0.12], [6.07, 9.65, 11.37], [9.45, 5.21, 13.48], [10.95, 11.24, 2.68], [10.41, 1.54, 9.11], [3.93, 4.69, 8.76], [2.77, 7.7, 10.22], [1.49, 14.37, 1.42], [7.73, 9.92, 1.4], [6.48, 11.58, 8.22], [13.33, 14.1, 10.79]], "Te": [[8.21, 7.66, 4.21], [1.59, 1.99, 9.55], [4.81, 9.24, 3.92], [12.97, 5.88, 0.85], [12.91, 1.61, 0.85], [12.39, 2.68, 12.37], [11.77, 8.95, 1.59], [5.48, 7.91, 7.43], [0.24, 7.44, 13.44], [4.77, 5.38, 5.03], [10.55, 12.17, 8.34], [2.05, 12.85, 4.79], [12.79, 6.94, 11.57], [1.23, 4.46, 12.53], [1.0, 10.19, 1.9], [8.62, 10.26, 5.07], [13.7, 9.77, 8.96], [7.69, 0.25, 6.55], [1.44, 8.91, 6.02], [3.91, 5.08, 12.63], [10.68, 0.2, 3.85], [13.81, 0.02, 7.13], [6.57, 6.03, 1.18], [8.15, 3.16, 3.57], [4.07, 8.95, 14.22], [9.25, 8.64, 8.94], [0.91, 10.18, 12.66], [12.91, 11.33, 5.32], [13.42, 0.99, 3.65], [2.03, 1.77, 12.34], [10.86, 5.43, 9.62], [6.23, 1.66, 10.21], [6.75, 12.75, 13.22], [12.94, 11.79, 14.09], [2.01, 3.22, 1.75], [7.05, 6.14, 11.24], [1.85, 2.53, 6.29], [2.24, 5.99, 1.94], [3.89, 14.17, 7.65], [5.1, 1.37, 14.54], [2.55, 12.67, 12.82], [9.73, 9.52, 12.62], [11.13, 3.71, 6.24], [4.75, 13.84, 10.3], [7.83, 13.42, 2.79], [10.91, 4.96, 2.57]]}}, "density": {"method": "The volume that VASP's r²SCAN+rVV10 gave after the learned potential's quench.", "known_error": "It was about 4% under the measured density in 32 chalcogenide glasses and films.", "g_per_cm3": 5.29}, "thermal_conductivity": {"method": "Calculated by the harmonic theory of Allen and Feldman, in r²SCAN+rVV10 without spin, by our plane-wave PAW DFT code. That relaxed the cell's atoms again at its volume, to 0.003 eV/Å, and found its force constants by perturbation theory, at 300 eV and Γ. They were interpolated to 4×4×4 wavevectors. The long-ranged forces of the Born charges are left out in this cell, where the filled and empty levels at that k-point, which may be a defect's, lie within 0.5 eV, and the levels there are smeared by 0.05 eV. A mode's diffusivity sums its couplings to the others by the heat flux, and we gave that sum's delta function a Gaussian's standard deviation of 0.32 meV, which is four spacings of the lower half of the modes. The modes have Bose–Einstein statistics, and the structure is frozen at every temperature. Anharmonicity, the long free paths of sound waves, any electrons' heat and a film's interfaces are left out.", "known_error": "It usually reads low, and it failed its check on changes. For about 35 chalcogenide glasses and films at room temperature, it gave a median of about 0.75 of the measured value, and 0.6 to 1.15 for eight in ten. Most bulk selenides read about 0.7, as did Ge₂Sb₂Te₅, the best-measured film, while one laboratory's films and two Te-rich glasses mostly read high. It followed the changes among bulk Ge–Ga–Se glasses, but among like tellurides it did worse than assuming none. Other temperatures are unchecked, and many such glasses soften or crystallise below 600 K.", "at_300_k_w_per_m_k": 0.143, "along_x_y_and_z_at_300_k_w_per_m_k": [0.145, 0.141, 0.142], "by_temperature_w_per_m_k": {"100 K": 0.133, "150 K": 0.139, "200 K": 0.141, "250 K": 0.142, "300 K": 0.143, "400 K": 0.143, "500 K": 0.143, "600 K": 0.144}}, "run_times": ["r²SCAN+rVV10 relaxation, perturbation theory and Allen–Feldman sums in our DFT code (100 atoms): 991 s on 16 vCPUs (AMD EPYC)."]}